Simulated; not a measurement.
{"formula": "RbCuCl3", "space_group": "C2/c", "property": "magnetic ordering temperature, exchange couplings and magnons", "method": {"name": "r²SCAN+U+rVV10 (U = 3 eV on Cu) fit to collinear orders' energies, with a classical Monte Carlo", "program": "The DFT code and UppASD 6.0.2", "known_error": "Our tests had too few crystals with such spins to give its error."}, "notes": ["The couplings are from the energies of collinear orders, with the relaxed crystal held. 15 runs were made, in cells of up to 40 atoms. The k-meshes have 12 to 24 points.", "The magnons are from linear spin-wave theory without anisotropy.", "Without a U, this fit gave KCuF₃ five times its measured temperature, so with spins on Cu its temperatures may be far too high.", "The Curie–Weiss temperature is much rougher than an ordering temperature, and can have the wrong sign where couplings compete.", "A coupling's neighbours are the number of such pairs that an atom of its first site has, on average.", "With the same couplings, quantum spins S would have mean-field and Curie–Weiss temperatures (S + 1)/S times as large as these classical ones.", "With a U the couplings and magnons may still be too strong. Classical spins order too low, which can hide that in the temperature.", "The remaining notes are on the crystal's structure and ground state.", "In our tests on five chlorides and bromides, the gap in r²SCAN with a U was up to 1.5 eV too narrow.", "r²SCAN+U+rVV10 can choose the wrong magnetic order, or give one to a crystal that really has none.", "With a U, an order of the d orbitals can distort a crystal far more than it really does."], "structure": {"cell": {"a": 6.92, "b": 11.737, "c": 6.075, "beta": 90.17}, "sites": [["Rb", "4e", 0, 0.336, 0.25], ["Cu", "4a", 0, 0, 0], ["Cl", "4e", 0, 0.8469, 0.25], ["Cl", "8f", 0.2457, 0.0847, 0.1951]], "relaxed_in": "r²SCAN+U+rVV10 (U = 3 eV on Cu)", "starting_structure": "a calculated one from the Materials Project"}, "values": {"neel_temperature_K": 30, "mean_field_temperature_K": 43, "curie_weiss_temperature_K": -3.5, "model_keeps_the_order": true, "magnon_bandwidth_meV": 33, "fastest_magnon_speed_km_per_s": 11, "slowest_magnon_speed_km_per_s": 5.0, "mean_spins_with_what_they_induce_μB": {"Cu": 1.0}, "chief_couplings": [{"pair": "Cu–Cu", "distance_Å": 3.04, "neighbours": 2, "spins": "parallel", "J_meV": 2.65}, {"pair": "Cu–Cu", "distance_Å": 6.08, "neighbours": 2, "spins": "parallel", "J_meV": -0.1}, {"pair": "Cu–Cu", "distance_Å": 6.81, "neighbours": 2, "spins": "opposed", "J_meV": -2.18}, {"pair": "Cu–Cu", "distance_Å": 6.81, "neighbours": 2, "spins": "opposed", "J_meV": 0.04}, {"pair": "Cu–Cu", "distance_Å": 7.45, "neighbours": 4, "spins": "opposed", "J_meV": -0.44}]}, "measured": ["Measured on RbCuCl3 (γ, C2): Curie-Weiss temperature -9 K (in the basal plane).", "Measured on RbCuCl3 (C2): Néel temperature 18.9 K (the upper of two very close transitions, from the heat capacity)."], "ground_state": {"method": "r²SCAN+U+rVV10", "program": "dft", "energy_above_hull_meV_per_atom": 0, "magnetic_order": "antiferromagnetic"}, "notes_on_the_results": {"notes": ["They are fitted to E = −Σ J e·e over pairs of unit vectors, so a positive J favours parallel spins. There are 7 couplings, out to 7.5 Å, which take in those of longer bonds. Of the couplings, 2 are too small to tell from none, and taken as none. The fit misses the energies by 0.03 meV per spin, where those energies span 9.6 meV per spin.", "All of one atom's couplings add up to: Cu +11.1 meV. In such a sum each counts as positive where it favours this order. In the model, parallel spins lie 6.0 meV per spin above this order, with the structure held.", "In the model this order is stable against every small turn, so no spiral, canting or other order lies lower.", "The remaining notes are on the crystal's structure and ground state.", "The crystal's relaxation began in space group P6_3/mmc with 10 atoms in the primitive cell, and didn't keep that symmetry."]}, "run_times": {"this_property": ["r²SCAN+U+rVV10 single point, 15 runs (spin-polarised): from 8 s (20 atoms, 24 k-points) to 87 s (40 atoms, 12 k-points) on 16 vCPUs, summing to 5.9 min.", "UppASD, classical Heisenberg Monte Carlo temperature scan with the model's ground state and spin waves (4 spins and 24 couplings per cell, supercells of some thousands of spins): 15 s on 16 vCPUs (Intel Xeon).", "Together these used 98 vCPU-minutes."]}}